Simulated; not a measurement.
{"formula": "Rb2MgSn", "space_group": "Cmcm", "property": "relaxed structure and formation energy", "method": {"name": "r²SCAN", "program": "dft", "known_error": "On alloys and other crystals with few anions or none in our tests, it missed measured formation enthalpies by 0.05 eV per atom and volumes by 1.5% on average. Its competing phases and elements may have used any of our builds. Put on one zero, their energies agreed within 0.13 meV per atom in nine of ten, but about one magnetic run in fifty ended in another state."}, "notes": ["A learned potential took the relaxation's first steps, and DFT finished it. No distortion of lower symmetry was looked for, except any that an order of spins or orbitals brings, so the crystal may be unstable against one.", "The values with spin–orbit coupling rest on a further run, with no atom moved. All the others leave it out.", "The hull is built from a list of measured and predicted phases of these elements, in the same method. Most of those were relaxed by a learned potential and then loosely by DFT, which in a few left the potential's cell as it was.", "The formation energy is relative to bcc Rb, hcp Mg and grey Sn."], "caution": "Some of these results are doubtful; see the notes after them.", "values": {"formation_energy_eV_per_atom": -0.233, "energy_above_hull_meV_per_atom": 0, "cohesive_energy_eV_per_atom": 1.85, "band_gap_eV": 0.42, "gap_is_direct": false, "least_direct_gap_eV": 0.65, "density_g_per_cm3": 3.01, "volume_Å3_per_atom": 43.32, "magnetic_order": "none", "formation_energy_with_spin_orbit_eV_per_atom": -0.234, "band_gap_with_spin_orbit_eV": 0.43, "least_direct_gap_with_spin_orbit_eV": 0.65, "dimensions_of_bonding": 3, "is_polar": false, "nearest_neighbours_Å": {"Mg–Sn": 2.79, "Rb–Rb": 3.9}, "neighbours": {"Rb": "7 Rb at 3.90 to 4.86 Å, 4 Sn (1 at 3.95, 1 at 3.99 and 2 at 4.01 Å) and 4 Mg (2 at 4.16 and 2 at 4.34 Å)", "Mg": "2 Sn at 2.79 Å (180° apart), 2 Mg at 3.35 Å and 8 Rb (4 at 4.16 and 4 at 4.34 Å)", "Sn": "2 Mg at 2.79 Å (74° apart) and 8 Rb (2 at 3.95, 2 at 3.99 and 4 at 4.01 Å)"}, "lowest_mixture_of_other_formulas": [{"formula": "Rb2Mg5Sn3", "space_group": "I4/mmm", "share_of_atoms": 0.5, "formation_energy_eV_per_atom": -0.269, "structure_is_by_analogy": true}, {"formula": "Rb", "share_of_atoms": 0.3}, {"formula": "RbSn", "space_group": "I4_1/acd", "share_of_atoms": 0.2, "formation_energy_eV_per_atom": -0.374, "structure_is_from": "the Materials Project"}], "energy_above_that_mixture_meV_per_atom": -24}, "structure": {"cell": {"a": 11.533, "b": 8.977, "c": 6.695}, "sites": [["Rb", "8g", 0.1693, 0.3641, 0.25], ["Mg", "4a", 0, 0, 0], ["Sn", "4c", 0, 0.7519, 0.25]], "relaxed_in": "r²SCAN", "before_relaxation": {"source": "a calculated one from the Open Quantum Materials Database", "space_group": "Cmcm", "cell": {"a": 11.551, "b": 9.005, "c": 6.716}, "sites": [["Rb", "8g", 0.1711, 0.3613, 0.25], ["Mg", "4a", 0, 0, 0], ["Sn", "4c", 0, 0.7491, 0.25]]}}, "notes_on_the_results": {"notes": ["With a gap as narrow as this crystal's, r²SCAN can put the wrong valley lowest, as it does in Ge.", "Learned potentials relaxed some other structures of this formula and put them higher, and DFT didn't calculate them. The nearest are in space groups P6_3/mmc and F-43m, and are estimated to lie about 60 and 160 meV per atom higher.", "The relaxed crystal is itself among the listed phases, one from OQMD.", "No moments survive from a start with parallel spins.", "The band gap is indirect, from the zone-boundary point k = (1, 0, 0) to Γ. The least direct gap lies at Γ. Here k is in the reciprocal axes of the conventional cell.", "In r²SCAN, a gap as narrow as this crystal's is often half the real one, or less."]}, "run_times": {"relaxation_and_ground_state": ["The learned potential PET-MAD, first guess at the structure, which DFT may not use (8 atoms): 11 s on 4 vCPUs (Intel Xeon).", "r²SCAN single point, 2 runs (8 atoms, 36 k-points): 9 s and 12 s (spin-polarised) on 4 vCPUs (AMD EPYC).", "r²SCAN relaxation (8 atoms, 75 k-points, 5 steps): 35 s on 4 vCPUs (Intel Xeon).", "r²SCAN relaxation (8 atoms, 144 k-points, 2 steps): 8 s on 16 vCPUs (AMD EPYC).", "r²SCAN single point with band energies (8 atoms, 72 k-points, bands at 86 k-points): 8 s on 16 vCPUs (AMD EPYC).", "r²SCAN single point with band energies (8 atoms, 72 k-points, bands at 9 k-points): 11 s on 4 vCPUs (Intel Xeon).", "r²SCAN+SOC single point with band energies (8 atoms, 36 k-points, bands at 11 k-points): 9 s on 16 vCPUs (AMD EPYC).", "Together these used 12 vCPU-minutes."]}}